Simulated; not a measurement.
{"what": "Modifying a surface, as before an etch: S replaced by Cl, on a monolayer of MoS₂", "coverage": "12 exchanges in the cell, which is 8.6 per nm², or 3/4 for each (1×1) cell of the unreconstructed face", "series": "The coverage changes, through 2, 4, 8, 12 and 16 in the cell.", "method": "Plane-wave PAW DFT in our DFT code, with a smooth cutoff centred on 570 eV, a Γ-centred 3×3 mesh, a dipole correction, and Gaussian smearing of 0.02 eV, extrapolated to zero. Slabs and gases were relaxed in r²SCAN+rVV10. RPBE, rev-vdW-DF2 and HSE06 are single points on the r²SCAN+rVV10 structures and lattice, and of those only rev-vdW-DF2 has dispersion. The cell keeps the untreated lattice, so a modified layer can be strained. Energies have no zero-point, thermal or spin–orbit terms, and none is a barrier. Each slab's energy had a search for lower electronic states, spin-polarised ones included (a lighter one in HSE06). Each gas is the lowest of a few shapes, in each functional's own lowest spin, which needn't be the measured ground state.", "starting_surface": "Mo₁₆S₃₂, over 139.5 Å². The sheet has the bulk crystal's lattice, and its lowest plane of atoms is held.", "search": "Basin hopping with short anneals, on the learned potentials PET-MAD-XS and PET-MAD-S (1.6), which have no spin, tried 35,865 structures, with the added atoms on the surface, in its bonds and beneath it. From the lowest, 200 more were tried on another learned potential. The lowest structures at a neighbouring coverage (after a further search) and with other added elements were also tried here, first on a learned potential. The surface's own atoms could move, but none was added or lost beyond the exchange, which fixes only the net composition. A structure didn't count if a molecule had come off, if two like added atoms had bonded, if one lay among the held atoms, or if it stood over 6 Å above the starting top. DFT calculated 20 of them and relaxed 20, with PET-MAD-S choosing the optimiser's steps. DFT ranked them without spin, apart from the few that had a search for lower states, and then tried 8 of the others again with spin. The lowest in this cell needn't be the real surface's form, nor one that it can reach.", "known_errors": "This surface's values haven't been checked against measurements. On elemental metals, r²SCAN+rVV10 overbound 14 measured adatoms by a mean 12% of their bonds (0.41 eV), and RPBE erred by 5%. Against nine measured enthalpies of reactions among main-group gases, the bare electronic energies were off by a mean 2% (0.16 eV) in r²SCAN+rVV10, 8% in RPBE, 5% in rev-vdW-DF2 and 2% in HSE06. Against four of tungsten's fluorides, which also lack spin–orbit coupling, r²SCAN+rVV10 overbound by a mean 7% (0.9 eV). Removal energies haven't been checked against measurements, and aren't etch rates. They can jump by several eV between coverages, with how well the hole heals. Of about 1,600 whose remaining atoms another calculation also reached, a fifth were over 10% lower with the rest in its lowest known form. RPBE's removal energies can be far below the others'. In one test each on Si, TiN and HfO₂, relaxing the slabs in RPBE at its own volume raised them by 1, 5 and 19% (up to 0.65 eV), which closed under a fifth of that difference. A second search, twice as hard and from another seed, ended over 0.05 eV a cell above or below the first in 3 of 78 plain overlayers, and in 33 of 76 rebuilt layers. Those 33 differed by a median 3% of the mean reaction energy (0.04 eV), and four by over 10%. On the same structures and one k-point, VASP differed from our DFT code by a mean 0.7% in both 173 reaction energies (0.01 eV) and 100 removal energies (0.03 eV). Lower structures can still have been missed. A rebuilt layer's shift of levels depends on the structure that its search ended in, which all the methods share. In 76 such layers a second search moved it by a mean 22% (0.24 eV) in r²SCAN+rVV10, and by up to 2 eV, with a change of sign. It moved 78 plain overlayers' shifts by a mean 4%, and seven of those by 0.05 to 0.5 eV.", "lowest_structure_in_r²SCAN+rVV10": "Back bonds broken in the cell, besides those of the atoms that were exchanged: 4. Added atoms that lie beneath a neighbour: 0. New bonds among the surface's own atoms: 4 Mo–S. Its top atoms all lie about 1.7 Å to the side of the S atoms' starting places, and its shortest Mo–Mo distance is 2.65 Å, against 3.17 at first, so this is another phase of the sheet.", "reaction_energies_eV (negative is downhill)": [{"reaction": "S(surface) + HCl(g) + 1/2 H₂(g) → Cl(surface) + H₂S(g)", "mean_from_the_starting_surface": {"r²SCAN+rVV10": 1.16, "RPBE": 1.35, "rev-vdW-DF2": 1.31, "HSE06": 1.2}, "methods_on_its_sign": "they agree", "mean_from_8_to_12_in_the_cell": {"r²SCAN+rVV10": 0.54, "RPBE": 0.72, "rev-vdW-DF2": 0.7, "HSE06": 0.5}}, {"reaction": "S(surface) + 1/2 Cl₂(g) → Cl(surface) + 1/2 S₂(g)", "mean_from_the_starting_surface": {"r²SCAN+rVV10": 1.02, "RPBE": 1.21, "rev-vdW-DF2": 1.21, "HSE06": 1.16}, "methods_on_its_sign": "they agree"}], "taking_off_an_atom": {"about": "The energy to take one atom of the surface into the gas, alone or with ligands from within 5 Å. PET-MAD-S ranked up to 12 unlike atoms that have enough within that reach, mostly with only their own and the nearest others, and DFT relaxed what the easiest of those left behind. That had no further search, so each value is an upper bound on its reaction's energy in this cell. A lone atom was taken from a modified site. Bonds and moves are net changes, since a like atom can drop into the hole. Only these products were tried.", "from_this_surface": [{"leaves_as": "MoCl₅(g)", "its_unpaired_electrons_in_r²SCAN+rVV10": 1, "energy_eV": {"r²SCAN+rVV10": 8.96, "RPBE": 4.31, "rev-vdW-DF2": 8.1, "HSE06": 7.95}, "methods_on_the_sign": "they agree", "bonds_cut": {"Mo–S": 3, "Mo–Cl": 12}, "its_ligands": "It had 3 of its 5 ligands, and took 2 from other atoms.", "atoms_tried": 3, "largest_move_of_the_rest_Å": 0.33}, {"leaves_as": "SCl₂(g)", "its_unpaired_electrons_in_r²SCAN+rVV10": 0, "energy_eV": {"r²SCAN+rVV10": 8.52, "RPBE": 5.37, "rev-vdW-DF2": 7.5, "HSE06": 7.96}, "methods_on_the_sign": "they agree", "bonds_cut": {"Mo–S": 3, "Mo–Cl": 6}, "its_ligands": "It had none of its 2 ligands, and took 2 from other atoms.", "atoms_tried": 1, "largest_move_of_the_rest_Å": 0.25, "doubts": ["Some of these results are doubtful; see the notes after them."], "with_the_rest_in_its_lowest_known_form": {"about": "Another calculation reached a lower structure of the remaining atoms, by taking SCl₂ off the surface with S replaced by Cl (12 in the cell), in another structure of that surface. Getting there from this one may take several hops, which weren't calculated.", "energy_eV": {"r²SCAN+rVV10": 8.31, "RPBE": 5.18, "rev-vdW-DF2": 7.29, "HSE06": 7.77}, "doubts": ["Some of these results are doubtful; see the notes after them."], "notes_on_the_results": {"doubts": ["In RPBE the program warned of: unconfirmed state."]}}, "notes_on_the_results": {"doubts": ["It has little or no gap in r²SCAN+rVV10, and the mesh was chosen for a slab with one.", "In rev-vdW-DF2 the program warned of: uncompensated moments."]}}], "from_the_starting_surface": [{"leaves_as": "S(g)", "its_unpaired_electrons_in_r²SCAN+rVV10": 2, "energy_eV": {"r²SCAN+rVV10": 6.11, "RPBE": 5.17, "rev-vdW-DF2": 6.06, "HSE06": 5.93}, "methods_on_the_sign": "they agree", "bonds_cut": {"Mo–S": 3}, "atoms_tried": 1, "largest_move_of_the_rest_Å": 0.07}]}, "the_modified_layer": {"about": "All in r²SCAN+rVV10, as means over each group. For the surface's own atoms, two numbers are the values before and after the modification. Bonds are judged by distance. A back bond joins two of the starting surface's atoms, other than H and terminal groups, and counts as broken once it's 25% longer or another atom has gone into it. ICOHP (more negative for a stronger covalent bond, and not a bond energy) and the bond order ICOBI come from our DFT code's own, still provisional projection, and compare only between bonds of the same elements. Bader's charges are left out where their basins are in doubt. Löwdin's depend on the projection, and show only trends.", "added_atoms": [{"atoms": "12 Cl, bonded to 3 Mo", "height_over_those_Å": 1.61, "Bader_charge_e": -0.59, "Löwdin_charge_e": -0.2, "Cl–Mo": {"length_Å": 2.521, "range_Å": [2.41, 2.6], "ICOHP_eV": -2.26, "ICOBI": 0.33}}], "lowest_and_highest_added_atom_over_the_starting_top_Å": [0.0, 0.19], "mean_distance_to_the_nearest_like_added_atom_Å": {"Cl": 3.11}, "the_surface's_atoms": [{"atoms": "12 Mo, bonded to 2 Cl of the added atoms", "rise_Å": 0.02, "Bader_charge_e": [1.33, 1.28], "change_of_Löwdin_charge_e": 0.04, "size_of_the_Hirshfeld_moment_μB": [0, 0.09], "back_bonds_an_atom": {"before": 6.0, "kept": 3.7, "broken": 0.3, "lost_in_the_exchange": 2.0, "new": {"S": 0.3}}, "kept_back_bonds": {"to": "S", "length_Å": [2.403, 2.416], "ICOHP_eV": [-3.46, -3.42], "ICOBI": [0.652, 0.656]}}, {"atoms": "4 Mo, bonded to 3 Cl of the added atoms", "rise_Å": 0.01, "Bader_charge_e": [1.33, 1.3], "change_of_Löwdin_charge_e": 0.04, "size_of_the_Hirshfeld_moment_μB": [0, 0.64], "back_bonds_an_atom": {"before": 6.0, "kept": 3.0, "lost_in_the_exchange": 3.0}, "kept_back_bonds": {"to": "S", "length_Å": [2.403, 2.422], "ICOHP_eV": [-3.46, -3.46], "ICOBI": [0.652, 0.674]}}], "broken_back_bonds_in_the_cell": 4, "the_cell's_net_and_summed_absolute_moments_μB": {"after": [-0.0, 4.3]}}, "levels_eV": {"about": "The edges are the highest filled and lowest empty levels on the mesh, from the vacuum over the top face.", "edges": {"r²SCAN+rVV10": {"before": {"whole_slab": [-6.16, -4.4]}, "after": {"whole_slab": [-4.92, -4.49]}}, "HSE06": {"before": {"whole_slab": [-6.38, -4.23]}, "after": {"whole_slab": [-5.29, -4.24]}}}, "rise_of_the_vacuum_level_over_the_held_atoms'_potential": {"r²SCAN+rVV10": -0.92, "RPBE": -0.87, "rev-vdW-DF2": -0.85, "HSE06": -0.94}}, "other_structures": {"others_that_r²SCAN+rVV10_relaxed_to_within_0.01_to_0.2_eV_a_cell": 0, "some_with_other_sites_or_bonds (which needn't be the next lowest)": [{"r²SCAN+rVV10_energy_above_this_one_eV_a_cell": 3.66, "added_atoms": "11 Cl bonded to 3 Mo; 1 Cl bonded to 2 Mo. Broken bonds of the surface's own: 0."}]}, "structure": {"about": "Relaxed in r²SCAN+rVV10, in Cartesian Å, and without its 0 deepest atoms.", "cell": [[12.693, 0.0, 0.0], [-6.346, 10.992, 0.0], [0.0, 0.0, 23.0]], "added": ["Cl 9.52 5.35 5.31", "Cl 3.17 5.35 5.31", "Cl 3.17 10.85 5.31", "Cl -3.17 10.85 5.31", "Cl 7.93 2.68 5.13", "Cl 1.59 8.18 5.13", "Cl 4.76 8.18 5.13", "Cl -1.59 8.18 5.13", "Cl 7.94 8.18 5.12", "Cl 1.59 2.68 5.12", "Cl 11.11 2.68 5.12", "Cl 4.76 2.68 5.12"], "others": ["S 6.35 5.41 5.34", "S 0.00 10.91 5.34", "S 0.00 5.41 5.34", "S 6.35 10.91 5.34", "Mo 6.35 6.99 3.61", "Mo 6.35 1.50 3.61", "Mo 0.00 6.99 3.61", "Mo 0.00 1.50 3.60", "Mo -3.17 7.02 3.57", "Mo 3.17 7.02 3.57", "Mo 9.52 1.52 3.57", "Mo 7.78 4.76 3.57", "Mo 4.91 4.76 3.57", "Mo -1.44 4.76 3.57", "Mo 1.44 10.26 3.57", "Mo -1.44 10.26 3.57", "Mo 1.44 4.76 3.57", "Mo 4.91 10.26 3.57", "Mo 3.17 1.52 3.57", "Mo -4.91 10.26 3.56", "S 7.93 6.41 2.01", "S 7.93 0.92 2.01", "S 6.35 3.67 2.01", "S 4.76 6.41 2.01", "S 9.52 3.67 2.01", "S -1.59 6.41 2.01", "S 0.00 9.16 2.01", "S 3.17 9.16 2.01", "S 1.59 6.41 2.01", "S -3.17 9.16 2.01", "S 6.35 9.16 2.01", "S 3.17 3.67 2.01", "S 4.76 0.92 2.01", "S 11.10 0.92 2.01", "S 0.00 3.67 2.01", "S 1.59 0.92 2.00"]}, "run_times": ["r²SCAN+rVV10 relaxation of the starting surface in our DFT code, with other functionals' single points (48 atoms): 445 s on 16 vCPUs (AMD EPYC).", "r²SCAN+rVV10 relaxations of a gas in our DFT code, with other functionals' single points, 8 runs (1 to 6 atoms): 29 to 671 s each on 8 vCPUs (AMD EPYC).", "relaxations with the treatment undone, on the learned potential PET-MAD-S (1.6): 52 s on 16 vCPUs (Intel Xeon).", "r²SCAN+rVV10 relaxations of the surfaces that products leave behind, in our DFT code, with other functionals' single points, 2 runs (45 to 47 atoms): 593 to 9,971 s each on 16 vCPUs (AMD EPYC).", "HSE06 single points in our DFT code, from r²SCAN+rVV10's states, 2 runs (42 to 47 atoms): 60 to 164 s each on one H100.", "basin hopping on the learned potentials PET-MAD-XS and PET-MAD-S (1.6), 3 runs (48 atoms): 966 to 1,718 s each on 16 vCPUs (AMD EPYC, Intel Xeon).", "random changes to structures, with no calculation: 5 s on 4 vCPUs (AMD EPYC).", "relaxations with a learned potential, and not DFT, 3 runs (48 atoms): 2 to 20 s each on one shared H100.", "r²SCAN+rVV10 relaxations of a coverage's candidates in our DFT code, with other functionals' single points, 2 runs (48 atoms): 10,980 to 15,402 s each on 16 vCPUs (AMD EPYC 9755, Intel Xeon)."]}